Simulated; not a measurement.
{"formula": "RbAg2PSe2S2", "space_group": "C2", "property": "spin–orbit splittings at the band edges", "method": {"name": "r²SCAN with spin–orbit coupling", "program": "dft", "known_error": "In our tests on 11 semiconductors with no atom heavier than tellurium, r²SCAN's split-off energies were typically 5% under the measured ones (in Carrier and Wei, arXiv:cond-mat/0403409), while its gaps are usually too narrow, and its spin splittings have had only one test against measurement (Sakano et al., arXiv:1205.3005)."}, "notes": ["The bands, and so the gap, were made self-consistent with spin–orbit coupling, with no atom moved.", "Coordinates of k are in the reciprocal axes of the conventional cell.", "The remaining notes are on the crystal's structure and ground state.", "r²SCAN+rVV10 puts Cu's and Ag's filled d levels too high, so such a compound's gap is typically 0.6 to 1.1 eV too narrow, and can close."], "caution": "The crystal's structure or ground state is in some doubt; see the notes after the results.", "values": {"r²SCAN_gap_without_the_coupling_eV": 1.27, "r²SCAN_gap_with_the_coupling_eV": 1.27, "valence_top_at": "zone-boundary point k = (1, 0, 0)", "conduction_bottom_at": "Γ", "valence_spin_splitting_meV": 0, "valence_spin_splitting_coefficient_α_eV_Å": 0.09, "conduction_spin_splitting_meV": 0, "conduction_spin_splitting_coefficient_α_eV_Å": 0.06}, "structure": {"cell": {"a": 10.39, "b": 6.723, "c": 6.894, "beta": 126.72}, "sites": [["Rb", "2a", 0, 0, 0], ["Ag", "4c", 0.309, 0.413, 0.3135], ["P", "2b", 0, 0.4192, 0.5], ["Se", "4c", 0.1155, 0.6073, 0.8292], ["S", "4c", 0.1686, 0.2477, 0.5126]], "relaxed_in": "r²SCAN+rVV10", "starting_structure": "a calculated one from the Open Quantum Materials Database"}, "ground_state": {"method": "r²SCAN+rVV10", "program": "dft", "energy_above_hull_meV_per_atom": 8, "magnetic_order": "none"}, "notes_on_the_results": {"notes": ["Without the coupling, neither edge is a threefold level that lies clear of the other bands, so no split-off energy is given.", "Spins at the valence edge: the band's two branches lie within 1 meV of each other. Near the zone-boundary point k = (1, 0, 0) they part by 2αk, with a linear coefficient α of 0.09 eV Å roughly along [1 0 2], under 0.05 along [0 1 0], and next to nothing at right angles to both. The spins mix Rashba's pattern with a radial one. Their component along any one axis makes up at most 81% of their squared length, with each direction of k weighted by its splitting squared. Rashba's pattern makes up 23% of the spins' squared length, with the same weights.", "Spins at the conduction edge: the band's two branches lie within 1 meV of each other. Near Γ they part by 2αk, with a linear coefficient α of 0.06 eV Å roughly along [1 0 2], under 0.05 along [0 1 0], and next to nothing at right angles to both. The spins mix Rashba's pattern with a radial one. Their component along any one axis makes up at most 67% of their squared length, with each direction of k weighted by its splitting squared. Rashba's pattern makes up 37% of the spins' squared length, with the same weights.", "The remaining notes are on the crystal's structure and ground state.", "The crystal's relaxation moved far from the starting structure."]}, "run_times": {"this_property": ["r²SCAN single point, 2 runs (8 atoms): 9 s (48 k-points) and 21 s (6×6×6 k-mesh) on 4 vCPUs (Intel Xeon).", "r²SCAN single point with band energies, 2 runs (8 atoms, 48 k-points): 10 s (bands at 22 k-points) and 39 s (bands at 116 k-points) on 4 vCPUs (Intel Xeon).", "r²SCAN+SOC single point with band energies (8 atoms, 48 k-points, with a search for the band edges over many further k-points): 39 s on 16 vCPUs (Intel Xeon).", "Together these used 16 vCPU-minutes."]}}